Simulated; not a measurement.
{"formula": "Pt2Cu3Ga", "space_group": "C2/c", "property": "orbital make-up of the electronic states", "method": {"name": "r²SCAN, with Löwdin's projections of the states", "program": "our DFT code", "known_error": "In our tests on 61 crystals, our DFT code and VASP agreed within 0.05 eV on a centre and 1 point on a share nine times in ten, but another choice of orbitals often changes a share by 10 to 60% of itself, and typically moves a centre by 0.1 eV, or by 0.3 for an early metal's d and 0.7 for a metal's p."}, "notes": ["Our DFT code projects the states on free atoms' orbitals, made orthogonal by Löwdin's method, and our own script averages over energy, so counts and shares are approximate.", "A shell's centre is the mean energy of the middle 80% of its filled states, over all its element's atoms, and its marks are the means around their 10% and 90% points. Its count includes its share of the bonds, so a formally empty shell has one too.", "Energies are from the Fermi level, and states are counted down to −12 eV, or −17 for Ga 4s and Ga 4p. A shell may have gaps between its marks, so its centre is a mean and needn't be a level. Weight in a distant band can pull a mark far out, and the centre too.", "Densities of states are of both spins, and are converged to about 5%, except beside narrow peaks and in dips. Those at the Fermi level are averaged over about 0.1 eV, so beside a steep edge they take in its tail.", "The rest of the states lies in shells that aren't named, such as most elements' outer s, or in no orbital, as between the atoms. Most metals' empty p shells aren't projected on, so their neighbours' counts and shares take in part of that weight.", "These states are calculated without spin–orbit coupling, which would split Pt 5d."], "values": {"filled_shells": {"Pt 5d": {"electrons_per_atom": 9.1, "centre_eV": -3.41, "lower_mark_eV": -5.7, "upper_mark_eV": -1.2}, "Cu 3d": {"electrons_per_atom": 9.8, "centre_eV": -2.77, "lower_mark_eV": -4.5, "upper_mark_eV": -1.4}, "Ga 4s": {"electrons_per_atom": 1.2, "centre_eV": -7.49, "lower_mark_eV": -9.9, "upper_mark_eV": -1.6}, "Ga 4p": {"electrons_per_atom": 2.4, "centre_eV": -4.51, "lower_mark_eV": -7.5, "upper_mark_eV": -0.9}}, "states_at_the_fermi_level_per_eV_per_atom": 0.27, "mean_states_per_eV_per_atom_in_ranges_from_the_fermi_level": {"−1.5 to 0 eV": 0.94, "−0.3 to 0 eV": 0.28, "0 to 0.3 eV": 0.26, "0 to 1.5 eV": 0.26}, "shares_at_the_fermi_level_percent": {"Pt 5d": 30, "Cu 3d": 20, "Ga 4p": 19, "Ga 4s": 6, "the rest": 26}, "states_at_the_fermi_level_per_eV_per_atom_of_its_element": {"Pt 5d": 0.24, "Cu 3d": 0.11, "Ga 4s": 0.096, "Ga 4p": 0.3}}, "structure": {"cell": {"a": 6.843, "b": 7.101, "c": 6.81, "beta": 105.92}, "sites": [["Pt", "8f", 0.1224, 0.2424, 0.1227], ["Cu", "4e", 0, 0.5769, 0.25], ["Cu", "8f", 0.2382, 0.4156, 0.5096], ["Ga", "4e", 0, 0.9122, 0.25]], "relaxed_in": "r²SCAN", "starting_structure": "a calculated one from the Alexandria database"}, "ground_state": {"method": "r²SCAN", "program": "our DFT code", "energy_above_hull_meV_per_atom": 80, "magnetic_order": "none"}, "notes_on_the_results": {"notes": ["Within 1.5 eV of the Fermi level the density of states, per eV and atom and averaged over about 0.1 eV, is highest (2.36) at −1.45 eV. Within 1.5 eV of the Fermi level it is lowest (0.24) at the upper end of that range."]}, "run_times": {"this_property": ["Our DFT code, r²SCAN single point with density of states (12 atoms, 384 k-points, 1,960-point k-mesh for the density of states): 78 s on 16 vCPUs (Intel Xeon)."]}}